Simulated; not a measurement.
{"formula": "Cs2TlBiF6", "space_group": "Fm-3m", "property": "orbital make-up of the electronic states", "method": {"name": "r²SCAN, with Löwdin's projections of the states", "program": "our DFT code", "known_error": "In our tests on 61 crystals, our DFT code and VASP agreed within 0.05 eV on a centre and 1 point on a share nine times in ten, but another choice of orbitals often changes a share by 10 to 60% of itself, and typically moves a centre by 0.1 eV, or by 0.3 for an early metal's d and 0.7 for a metal's p."}, "notes": ["Our DFT code projects the states on free atoms' orbitals, made orthogonal by Löwdin's method, and our own script averages over energy, so counts and shares are approximate.", "A shell's centre is the mean energy of the middle 80% of its filled states, over all its element's atoms, and its marks are the means around their 10% and 90% points. Its count includes its share of the bonds, so a formally empty shell has one too.", "What a shell has below the lowest energy that is counted, as in the 2s bands of N, O and F, is left out, so its count can be short.", "Energies are from the valence-band top, and states are counted down to −12 eV, or −17 for Cs 5p, Tl 6s and Bi 6s. A shell may have gaps between its marks, so its centre is a mean and needn't be a level. Weight in a distant band can pull a mark far out, and the centre too.", "The shares of the highest filled and the lowest empty state are means over any states that are degenerate with them. Those within 0.3 eV can differ, since a flatter band nearby can outweigh that state.", "The rest of the states lies in shells that aren't named, such as most elements' outer s, or in no orbital, as between the atoms. Most metals' empty p shells aren't projected on, so their neighbours' counts and shares take in part of that weight.", "The empty d shell of Cs isn't projected on, so the other atoms' shares take in part of that weight.", "These states are calculated without spin–orbit coupling, which would split Bi 6p, Cs 5p and Tl 6p.", "The remaining notes are on the crystal's structure and ground state.", "A real form can lie above another if it is made at high pressure or temperature. DFT can also misrank two forms, as r²SCAN puts rutile above anatase, and hcp Co above bcc.", "Without spin–orbit coupling, the gap in r²SCAN of a compound of Pb, Bi or Po can be far wider than the real one, as it is in PbTe and Bi₂Te₃.", "With spin–orbit coupling a gap in r²SCAN is usually too narrow, so it needn't be nearer the real one than the gap without."], "structure": {"cell": {"a": 9.79}, "sites": [["Cs", "8c", 0.25, 0.25, 0.25], ["Tl", "4a", 0, 0, 0], ["Bi", "4b", 0.5, 0.5, 0.5], ["F", "24e", 0.2698, 0, 0]], "relaxed_in": "r²SCAN", "starting_structure": "a measured one from the Crystallography Open Database"}, "values": {"filled_shells": {"Cs 5p": {"electrons_per_atom": 5.9, "centre_eV": -8.24, "lower_mark_eV": -8.3, "upper_mark_eV": -8.1}, "Tl 6s": {"electrons_per_atom": 1.9, "centre_eV": -3.16, "lower_mark_eV": -6.3, "upper_mark_eV": -1.0}, "Tl 6p": {"electrons_per_atom": 0.5, "centre_eV": -4.81, "lower_mark_eV": -8.2, "upper_mark_eV": -2.0}, "Bi 6s": {"electrons_per_atom": 1.8, "centre_eV": -8.61, "lower_mark_eV": -10.6, "upper_mark_eV": -1.4}, "Bi 6p": {"electrons_per_atom": 1.0, "centre_eV": -5.46, "lower_mark_eV": -6.5, "upper_mark_eV": -3.7}, "F 2p": {"electrons_per_atom": 5.7, "centre_eV": -4.11, "lower_mark_eV": -5.6, "upper_mark_eV": -3.3}}, "shares_within_0.3_eV_of_the_valence_band_top_percent": {"F 2p": 52, "Tl 6s": 28, "Bi 6s": 15, "Tl 6p": 1, "Bi 6p": 1, "the rest": 1}, "shares_within_0.3_eV_of_the_conduction_band_bottom_percent": {"Bi 6p": 41, "Tl 6p": 40, "F 2p": 4, "the rest": 15}, "shares_of_the_highest_filled_state_percent": {"F 2p": 54, "Tl 6s": 29, "Bi 6s": 16, "the rest": 1}, "shares_of_the_lowest_empty_state_percent": {"Tl 6p": 42, "Bi 6p": 41, "F 2p": 2, "the rest": 15}}, "ground_state": {"method": "r²SCAN", "program": "our DFT code", "energy_above_hull_meV_per_atom": 26, "magnetic_order": "none"}, "notes_on_the_results": {"notes": ["The highest energy at which Cs 5p holds most of the states is −8.07 eV, and the next band begins 1.60 eV above that.", "The remaining notes are on the crystal's structure and ground state.", "Another structure of this formula, one from Alexandria in space group P2_1/c, lies 14 meV per atom below the crystal."]}, "run_times": {"this_property": ["Our DFT code, r²SCAN single point with density of states (10 atoms, 5×5×5 k-mesh, 10×10×10 k-mesh for the density of states): 7 s on 16 vCPUs (AMD EPYC)."]}}